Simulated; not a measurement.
{"formula": "Ca2NbIr4Ge3", "space_group": "P-4m2", "property": "orbital make-up of the electronic states", "method": {"name": "r²SCAN, with Löwdin's projections of the states", "program": "our DFT code", "known_error": "In our tests on 61 crystals, our DFT code and VASP agreed within 0.05 eV on a centre and 1 point on a share nine times in ten, but another choice of orbitals often changes a share by 10 to 60% of itself, and typically moves a centre by 0.1 eV, or by 0.3 for an early metal's d and 0.7 for a metal's p."}, "notes": ["Our DFT code projects the states on free atoms' orbitals, made orthogonal by Löwdin's method, and our own script averages over energy, so counts and shares are approximate.", "A shell's centre is the mean energy of the middle 80% of its filled states, over all its element's atoms, and its marks are the means around their 10% and 90% points. Its count includes its share of the bonds, so a formally empty shell has one too.", "Energies are from the Fermi level, and states are counted down to −12 eV, or −17 for Nb 4d, Ge 4s and Ge 4p. A shell may have gaps between its marks, so its centre is a mean and needn't be a level. Weight in a distant band can pull a mark far out, and the centre too.", "Densities of states are of both spins, and are converged to about 5%, except beside narrow peaks and in dips. Those at the Fermi level are averaged over about 0.1 eV, so beside a steep edge they take in its tail.", "The rest of the states lies in shells that aren't named, such as most elements' outer s, or in no orbital, as between the atoms. Most metals' empty p shells aren't projected on, so their neighbours' counts and shares take in part of that weight.", "The empty d shell of Ca is projected on for the shares, and not for the counts.", "The d shell of Ca is wide enough to take in part of the neighbours' states, so its weight at the Fermi level can be too high.", "These states are calculated without spin–orbit coupling, which would split Ir 5d."], "values": {"filled_shells": {"Nb 4d": {"electrons_per_atom": 4.2, "centre_eV": -3.14, "lower_mark_eV": -5.7, "upper_mark_eV": -0.5}, "Ir 5d": {"electrons_per_atom": 8.2, "centre_eV": -3.17, "lower_mark_eV": -5.2, "upper_mark_eV": -1.4}, "Ge 4s": {"electrons_per_atom": 1.4, "centre_eV": -9.7, "lower_mark_eV": -10.8, "upper_mark_eV": -4.4}, "Ge 4p": {"electrons_per_atom": 3.0, "centre_eV": -4.09, "lower_mark_eV": -6.1, "upper_mark_eV": -1.0}}, "states_at_the_fermi_level_per_eV_per_atom": 0.67, "mean_states_per_eV_per_atom_in_ranges_from_the_fermi_level": {"−1.5 to 0 eV": 0.49, "−0.3 to 0 eV": 0.48, "0 to 0.3 eV": 0.63, "0 to 1.5 eV": 0.43}, "shares_at_the_fermi_level_percent": {"Ir 5d": 35, "Nb 4d": 22, "Ge 4p": 18, "Ca 3d": 14, "Ge 4s": 2, "the rest": 9}, "states_at_the_fermi_level_per_eV_per_atom_of_its_element": {"Ca 3d": 0.46, "Nb 4d": 1.45, "Ir 5d": 0.59, "Ge 4s": 0.048, "Ge 4p": 0.4}}, "structure": {"cell": {"a": 4.14, "c": 10.704}, "sites": [["Ca", "2g", 0, 0.5, 0.2633], ["Nb", "1a", 0, 0, 0], ["Ir", "1c", 0.5, 0.5, 0.5], ["Ir", "1d", 0, 0, 0.5], ["Ir", "2g", 0, 0.5, 0.8602], ["Ge", "1b", 0.5, 0.5, 0], ["Ge", "2g", 0, 0.5, 0.6266]], "relaxed_in": "r²SCAN", "starting_structure": "a calculated one from the Alexandria database"}, "ground_state": {"method": "r²SCAN", "program": "our DFT code", "energy_above_hull_meV_per_atom": 42, "magnetic_order": "none"}, "notes_on_the_results": {"notes": ["Within 1.5 eV of the Fermi level the density of states, per eV and atom and averaged over about 0.1 eV, is highest (0.84) at the lower end of that range. Within 1.5 eV of the Fermi level it is lowest (0.17) at +1.15 eV."]}, "run_times": {"this_property": ["Our DFT code, r²SCAN single point with density of states, 2 runs (10 atoms, 324 k-points, 1,536-point k-mesh for the density of states): 32 to 35 s each on 16 vCPUs (AMD EPYC).", "Of these, the runs added for the analysis of the shells (methods run: r²SCAN) used 8.5 vCPU-minutes.", "Of these, the runs added for the analysis of the Fermi level (methods run: r²SCAN) used 9.3 vCPU-minutes.", "A calculation may also rest on runs that weren't added for it."]}}